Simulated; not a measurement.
{"material": "amorphous B₁O₁.₀₉N₀.₂₇ on Ge", "family": "amorphous insulators on silicon, germanium and other cubic channels", "design": {"channel": "Ge", "host": "B", "guest": null, "share": 0.2, "nitrogen": 0.2}, "what": "one periodic stack of amorphous B₁O₁.₀₉N₀.₂₇ and Ge(001), with two interfaces", "formula": "B70Ge88N22O88", "method": "A stack is periodic, with two abrupt interfaces on Ge(001), and has no native oxide, interlayer, hydrogen or fixed charge. The insulator has just enough extra anions to take the electrons of the faces' cut bonds. The insulator was melted and quenched between the faces by the learned potential PET-MAD, with every mass set to 25 u, under restraints that keep the channel whole, its back bonds free of anions, the anions apart and the film unpolarised. Then r²SCAN relaxed it for up to about eight steps at one k-point, with the channel's inner planes held, and lined up the two sides by the potentials at their atoms. The insulator's edges are medians over 6 cells of the glass alone, which PET-MAD quenched and r²SCAN relaxed. They are from PBE0 with 1/ε∞ of exact exchange, in one snapshot of PET-MAD's zero-point and 300 K vibrations. The channel's edges are HSE06's at r²SCAN's lattice, with the valence edge raised as spin–orbit coupling raises r²SCAN's. The code is our DFT code, but for the channel's lattice and spin–orbit shift and the glass's ε∞, which are VASP's.", "check_against_measurements": {"summary": "This method failed its check, against internal photoemission from one group on 12 channels and photoemission from seven groups on silicon. Between channels, a change in the insulator's conduction edge over the channel's valence edge was 0.68 eV off (root mean square), where 0.5 was allowed and predicting no change gives 0.70. A change of insulator was 0.69 eV off for electrons, against 0.64, and 0.87 for holes, against 0.92. Without silica, both were about twice as far off as predicting no change. Against internal photoemission, the conduction edges of insulators other than silica lay 0.5 eV too low on silicon, on average, and 0.5 eV too high on germanium. Barriers for holes were 0.7 eV too high on average, and Al₂O₃'s and HfO₂'s on silicon 0.9 to 2.3 eV too high. Nine of the alloy channels weren't compared, SiGe among them. The channel's gap, which the barrier for electrons subtracts, is unchecked, as are the density, the permittivity and the bonds.", "properties": {}}, "caveats": ["The potential feels no long-range field, and it sets where the ions near the interface end up, and so the interface's dipole. Melting eight pairs again in r²SCAN moved their mean barriers by up to 0.7 eV, and the standard errors leave that out.", "A stack has a gap if r²SCAN gives it over 0.3 eV at its one k-point. The others are averaged in, and the mean is unsound if they are the majority.", "By our own rule, a cell is partly crystallised if its cations' strongest Bragg peak is over half a perfect crystal's. Glassy ones have 0.15 to 0.4 of it, and some lie between.", "The hybrid's gaps of these glasses can miss those of real films by about 2 eV either way. Silica's is 9.9 eV against a measured 8.9 (Afanas'ev and Stesmans, 2000)."], "this_stack": {"electron_barrier_ev": null, "hole_barrier_ev": null, "r2scan_gap_at_one_k_point_ev": 0.015}, "mean_of_all_stacks": {"electron_barrier_ev": null, "hole_barrier_ev": null, "percent_with_a_gap": 10.0}, "partly_crystallised": false, "strongest_bragg_peak_of_the_cations": 0.114, "mean_atom_of_the_channel_faces": {"bonds_to_insulator_anions": 1.812, "bonds_to_insulator_cations": 0.062, "bonds_along_the_face": 0.125, "share_with_under_four_bonds": 0.0}, "largest_force_left_ev_angstrom": 0.174, "quench_ps": 13.8, "structure_from_learned_potential": {"lattice_angstrom": [[11.361, 0.0, 0.0], [0.0, 11.361, 0.0], [0.0, 0.0, 36.038]], "sites_fractional": [["Ge", 0.0604, 0.0503, 0.3919], ["Ge", 0.2168, 0.2187, 0.3953], ["Ge", 0.0187, 0.5296, 0.3859], ["Ge", 0.2434, 0.7212, 0.3937], ["Ge", 0.5238, 0.0115, 0.386], ["Ge", 0.7343, 0.2179, 0.3934], ["Ge", 0.4881, 0.4886, 0.3859], ["Ge", 0.7598, 0.77, 0.3895], ["Ge", 0.1223, 0.3686, 0.3554], ["Ge", 0.379, 0.1383, 0.3552], ["Ge", 0.1419, 0.8822, 0.3575], ["Ge", 0.369, 0.6178, 0.3494], ["Ge", 0.6359, 0.3709, 0.3546], ["Ge", 0.8856, 0.1214, 0.3552], ["Ge", 0.618, 0.8641, 0.3491], ["Ge", 0.8897, 0.6515, 0.3487], ["Ge", 0.9988, 0.2502, 0.3149], ["Ge", 0.2609, 0.005, 0.316], ["Ge", 0.0177, 0.7688, 0.3128], ["Ge", 0.2427, 0.4918, 0.3142], ["Ge", 0.5046, 0.2561, 0.3148], ["Ge", 0.7524, 0.9968, 0.3156], ["Ge", 0.4935, 0.7429, 0.3126], ["Ge", 0.7581, 0.5077, 0.3164], ["Ge", 0.125, 0.125, 0.2758], ["Ge", 0.375, 0.375, 0.2758], ["Ge", 0.125, 0.625, 0.2758], ["Ge", 0.375, 0.875, 0.2758], ["Ge", 0.625, 0.125, 0.2758], ["Ge", 0.875, 0.375, 0.2758], ["Ge", 0.625, 0.625, 0.2758], ["Ge", 0.875, 0.875, 0.2758], ["Ge", 0.0, 0.0, 0.2364], ["Ge", 0.25, 0.25, 0.2364], ["Ge", 0.0, 0.5, 0.2364], ["Ge", 0.25, 0.75, 0.2364], ["Ge", 0.5, 0.0, 0.2364], ["Ge", 0.75, 0.25, 0.2364], ["Ge", 0.5, 0.5, 0.2364], ["Ge", 0.75, 0.75, 0.2364], ["Ge", 0.125, 0.375, 0.197], ["Ge", 0.375, 0.125, 0.197], ["Ge", 0.125, 0.875, 0.197], ["Ge", 0.375, 0.625, 0.197], ["Ge", 0.625, 0.375, 0.197], ["Ge", 0.875, 0.125, 0.197], ["Ge", 0.625, 0.875, 0.197], ["Ge", 0.875, 0.625, 0.197], ["Ge", 0.0, 0.25, 0.1576], ["Ge", 0.25, 0.0, 0.1576], ["Ge", 0.0, 0.75, 0.1576], ["Ge", 0.25, 0.5, 0.1576], ["Ge", 0.5, 0.25, 0.1576], ["Ge", 0.75, 0.0, 0.1576], ["Ge", 0.5, 0.75, 0.1576], ["Ge", 0.75, 0.5, 0.1576], ["Ge", 0.125, 0.125, 0.1182], ["Ge", 0.375, 0.375, 0.1182], ["Ge", 0.125, 0.625, 0.1182], ["Ge", 0.375, 0.875, 0.1182], ["Ge", 0.625, 0.125, 0.1182], ["Ge", 0.875, 0.375, 0.1182], ["Ge", 0.625, 0.625, 0.1182], ["Ge", 0.875, 0.875, 0.1182], ["Ge", 0.0015, 0.0018, 0.0772], ["Ge", 0.2473, 0.2518, 0.0767], ["Ge", 0.9891, 0.5064, 0.0772], ["Ge", 0.2516, 0.7475, 0.0792], ["Ge", 0.5027, 0.001, 0.0768], ["Ge", 0.7473, 0.2549, 0.0741], ["Ge", 0.4986, 0.4995, 0.0773], ["Ge", 0.7469, 0.7565, 0.0794], ["Ge", 0.1224, 0.3879, 0.0395], ["Ge", 0.3765, 0.1242, 0.0364], ["Ge", 0.1268, 0.8666, 0.0393], ["Ge", 0.3695, 0.6212, 0.0388], ["Ge", 0.6219, 0.3929, 0.032], ["Ge", 0.8746, 0.1206, 0.0351], ["Ge", 0.6338, 0.8784, 0.0367], ["Ge", 0.8598, 0.637, 0.0371], ["Ge", 0.0101, 0.2531, 0.0002], ["Ge", 0.2946, 0.9484, 0.0014], ["Ge", 0.9916, 0.7567, 0.997], ["Ge", 0.228, 0.5201, 0.9965], ["Ge", 0.5061, 0.244, 0.9958], ["Ge", 0.784, 0.9672, 0.9922], ["Ge", 0.5035, 0.7458, 0.0016], ["Ge", 0.7079, 0.5636, 0.9909], ["B", 0.8052, 0.1465, 0.5292], ["B", 0.7569, 0.5002, 0.5902], ["N", 0.3123, 0.6723, 0.7559], ["O", 0.4303, 0.6132, 0.8067], ["O", 0.0239, 0.1501, 0.8718], ["O", 0.3383, 0.7786, 0.6222], ["O", 0.9425, 0.3178, 0.9601], ["B", 0.2383, 0.3856, 0.532], ["B", 0.4892, 0.5324, 0.8273], ["B", 0.1124, 0.9202, 0.8562], ["B", 0.7519, 0.2584, 0.9081], ["N", 0.4508, 0.6919, 0.6982], ["O", 0.0995, 0.8131, 0.8399], ["B", 0.9033, 0.9953, 0.6964], ["O", 0.1197, 0.8457, 0.51], ["B", 0.7851, 0.8949, 0.6479], ["N", 0.793, 0.6116, 0.8004], ["B", 0.1115, 0.0665, 0.9599], ["B", 0.8503, 0.3927, 0.9524], ["O", 0.4412, 0.6867, 0.9185], ["B", 0.9402, 0.9143, 0.7643], ["O", 0.5163, 0.6732, 0.6345], ["B", 0.7878, 0.343, 0.7088], ["B", 0.4273, 0.9833, 0.5181], ["O", 0.884, 0.1251, 0.5572], ["O", 0.393, 0.3887, 0.4096], ["B", 0.4302, 0.3788, 0.877], ["O", 0.804, 0.0632, 0.455], ["O", 0.7879, 0.266, 0.4373], ["N", 0.241, 0.6096, 0.9219], ["O", 0.2793, 0.1964, 0.6903], ["B", 0.1749, 0.2358, 0.7865], ["O", 0.7008, 0.9765, 0.8801], ["B", 0.1971, 0.8994, 0.9219], ["B", 0.1054, 0.1354, 0.843], ["B", 0.9713, 0.5554, 0.6542], ["B", 0.6184, 0.9902, 0.6194], ["B", 0.6178, 0.4805, 0.5447], ["B", 0.412, 0.6863, 0.6168], ["B", 0.6225, 0.0461, 0.5525], ["O", 0.7849, 0.8979, 0.4179], ["O", 0.6696, 0.0166, 0.5857], ["O", 0.5702, 0.4522, 0.6976], ["B", 0.9979, 0.9771, 0.9123], ["B", 0.0223, 0.7815, 0.8128], ["O", 0.9037, 0.1096, 0.6856], ["B", 0.324, 0.7072, 0.9192], ["B", 0.8075, 0.1813, 0.464], ["B", 0.5461, 0.182, 0.8902], ["O", 0.4026, 0.8536, 0.981], ["O", 0.9339, 0.7494, 0.5152], ["O", 0.4996, 0.9842, 0.6219], ["B", 0.8964, 0.5288, 0.7158], ["B", 0.6543, 0.5869, 0.433], ["O", 0.4255, 0.4511, 0.8469], ["O", 0.007, 0.0488, 0.9433], ["N", 0.7568, 0.6457, 0.4215], ["O", 0.039, 0.8002, 0.5706], ["N", 0.3237, 0.9233, 0.528], ["N", 0.6453, 0.1911, 0.9147], ["O", 0.3264, 0.412, 0.9774], ["O", 0.4457, 0.0095, 0.4804], ["B", 0.2727, 0.8731, 0.631], ["O", 0.4493, 0.2743, 0.9509], ["B", 0.3817, 0.9753, 0.4506], ["B", 0.6597, 0.1149, 0.9471], ["O", 0.9266, 0.5784, 0.7479], ["B", 0.9197, 0.693, 0.4842], ["O", 0.691, 0.1084, 0.5278], ["B", 0.8728, 0.6052, 0.4387], ["O", 0.5183, 0.4484, 0.5271], ["O", 0.8869, 0.8582, 0.9782], ["N", 0.683, 0.2799, 0.7031], ["O", 0.9517, 0.7044, 0.4482], ["O", 0.5508, 0.5995, 0.414], ["O", 0.2212, 0.6045, 0.8141], ["B", 0.6068, 0.7685, 0.865], ["B", 0.1042, 0.5823, 0.8142], ["O", 0.5095, 0.0711, 0.8785], ["N", 0.0117, 0.6631, 0.8017], ["B", 0.382, 0.6845, 0.7271], ["O", 0.4612, 0.2824, 0.7073], ["B", 0.9611, 0.2063, 0.7], ["B", 0.3982, 0.1949, 0.6916], ["B", 0.2224, 0.8826, 0.5207], ["O", 0.1655, 0.4482, 0.8844], ["B", 0.8083, 0.6872, 0.6254], ["O", 0.3842, 0.5997, 0.5908], ["N", 0.596, 0.6595, 0.9653], ["O", 0.9261, 0.503, 0.4239], ["O", 0.0554, 0.008, 0.4398], ["O", 0.7667, 0.3613, 0.9272], ["B", 0.9511, 0.2441, 0.877], ["O", 0.4185, 0.3725, 0.4764], ["N", 0.4101, 0.5834, 0.484], ["O", 0.6342, 0.7083, 0.898], ["O", 0.0633, 0.4767, 0.8272], ["N", 0.2597, 0.4735, 0.5526], ["O", 0.1539, 0.8709, 0.6214], ["B", 0.5704, 0.3313, 0.7037], ["O", 0.2848, 0.822, 0.9168], ["O", 0.1434, 0.6067, 0.4031], ["B", 0.2829, 0.5783, 0.5718], ["O", 0.1593, 0.1216, 0.4835], ["N", 0.6561, 0.0789, 0.4066], ["B", 0.9007, 0.6151, 0.7839], ["O", 0.3125, 0.9706, 0.6486], ["O", 0.6122, 0.1351, 0.9816], ["B", 0.6688, 0.5224, 0.6971], ["O", 0.9819, 0.3571, 0.8726], ["N", 0.2609, 0.2681, 0.4442], ["O", 0.7027, 0.5512, 0.5271], ["O", 0.8348, 0.5001, 0.9687], ["O", 0.4565, 0.108, 0.6718], ["O", 0.6589, 0.5143, 0.4638], ["O", 0.1306, 0.1572, 0.9828], ["O", 0.5116, 0.0136, 0.5428], ["N", 0.739, 0.0167, 0.9453], ["B", 0.7797, 0.981, 0.9084], ["O", 0.9005, 0.2999, 0.7137], ["B", 0.9675, 0.5101, 0.5929], ["O", 0.7764, 0.8018, 0.6232], ["O", 0.8362, 0.2137, 0.8856], ["O", 0.8796, 0.9095, 0.6696], ["O", 0.079, 0.2119, 0.6947], ["O", 0.5342, 0.8675, 0.8661], ["O", 0.2109, 0.2971, 0.5111], ["N", 0.1056, 0.9286, 0.8971], ["B", 0.0855, 0.6805, 0.5712], ["B", 0.949, 0.0251, 0.5595], ["B", 0.423, 0.0198, 0.6491], ["B", 0.377, 0.3698, 0.9458], ["B", 0.256, 0.4927, 0.904], ["O", 0.026, 0.4946, 0.6257], ["B", 0.1586, 0.0319, 0.458], ["O", 0.6914, 0.9702, 0.6485], ["O", 0.3098, 0.7304, 0.4397], ["N", 0.0722, 0.7105, 0.9573], ["N", 0.1925, 0.2397, 0.7511], ["B", 0.5799, 0.9734, 0.8761], ["O", 0.0052, 0.5927, 0.5679], ["O", 0.952, 0.8704, 0.7973], ["B", 0.6884, 0.6223, 0.8196], ["O", 0.8655, 0.4492, 0.5855], ["O", 0.2601, 0.9777, 0.4465], ["O", 0.1304, 0.0168, 0.8353], ["O", 0.2045, 0.9805, 0.9543], ["O", 0.946, 0.9494, 0.5302], ["B", 0.7457, 0.008, 0.427], ["N", 0.3602, 0.4161, 0.909], ["B", 0.3586, 0.6551, 0.4622], ["O", 0.2017, 0.6717, 0.5703], ["B", 0.3176, 0.6302, 0.7923], ["B", 0.0763, 0.4218, 0.8601], ["O", 0.8456, 0.5864, 0.4813], ["O", 0.8403, 0.2125, 0.4988], ["O", 0.6527, 0.6335, 0.6824], ["O", 0.0209, 0.9997, 0.5894], ["O", 0.6515, 0.7344, 0.8324], ["B", 0.2116, 0.2277, 0.4794], ["N", 0.7822, 0.4734, 0.7068], ["N", 0.1479, 0.2288, 0.8223], ["O", 0.9852, 0.5239, 0.6894], ["B", 0.7332, 0.5481, 0.4918], ["B", 0.185, 0.2195, 0.7132], ["B", 0.0738, 0.8947, 0.5959], ["O", 0.4935, 0.2771, 0.8744], ["O", 0.4396, 0.9349, 0.4196], ["B", 0.004, 0.842, 0.5287], ["B", 0.4522, 0.4731, 0.4961], ["N", 0.9274, 0.9575, 0.7325], ["O", 0.6558, 0.4416, 0.5781], ["O", 0.8914, 0.9489, 0.8984], ["B", 0.5375, 0.6687, 0.6724], ["O", 0.6101, 0.5302, 0.8273], ["B", 0.1574, 0.63, 0.9523], ["B", 0.3604, 0.3494, 0.4444], ["O", 0.744, 0.6099, 0.6042], ["O", 0.9057, 0.6534, 0.6448], ["B", 0.5592, 0.6844, 0.9265]]}, "structure_after_r2scan": {"lattice_angstrom": [[11.361, 0.0, 0.0], [0.0, 11.361, 0.0], [0.0, 0.0, 36.038]], "sites_fractional": [["Ge", 0.054, 0.051, 0.3916], ["Ge", 0.2092, 0.2178, 0.3947], ["Ge", 0.0111, 0.5297, 0.3877], ["Ge", 0.2323, 0.7204, 0.3938], ["Ge", 0.5168, 0.0104, 0.3888], ["Ge", 0.7284, 0.2177, 0.397], ["Ge", 0.4807, 0.4912, 0.3869], ["Ge", 0.7504, 0.7646, 0.3932], ["Ge", 0.1165, 0.3702, 0.3558], ["Ge", 0.3748, 0.1364, 0.3564], ["Ge", 0.136, 0.8829, 0.3576], ["Ge", 0.3637, 0.6202, 0.35], ["Ge", 0.6312, 0.3713, 0.357], ["Ge", 0.8792, 0.1254, 0.3569], ["Ge", 0.6129, 0.8626, 0.3516], ["Ge", 0.8828, 0.6528, 0.3509], ["Ge", 0.9959, 0.2488, 0.3149], ["Ge", 0.2592, 0.003, 0.316], ["Ge", 0.0136, 0.765, 0.3136], ["Ge", 0.2401, 0.4912, 0.3143], ["Ge", 0.5024, 0.2541, 0.3157], ["Ge", 0.7504, 0.9952, 0.3169], ["Ge", 0.4925, 0.7427, 0.3128], ["Ge", 0.7558, 0.5061, 0.3172], ["Ge", 0.125, 0.125, 0.2758], ["Ge", 0.375, 0.375, 0.2758], ["Ge", 0.125, 0.625, 0.2758], ["Ge", 0.375, 0.875, 0.2758], ["Ge", 0.625, 0.125, 0.2758], ["Ge", 0.875, 0.375, 0.2758], ["Ge", 0.625, 0.625, 0.2758], ["Ge", 0.875, 0.875, 0.2758], ["Ge", 0.0, 0.0, 0.2364], ["Ge", 0.25, 0.25, 0.2364], ["Ge", 0.0, 0.5, 0.2364], ["Ge", 0.25, 0.75, 0.2364], ["Ge", 0.5, 0.0, 0.2364], ["Ge", 0.75, 0.25, 0.2364], ["Ge", 0.5, 0.5, 0.2364], ["Ge", 0.75, 0.75, 0.2364], ["Ge", 0.125, 0.375, 0.197], ["Ge", 0.375, 0.125, 0.197], ["Ge", 0.125, 0.875, 0.197], ["Ge", 0.375, 0.625, 0.197], ["Ge", 0.625, 0.375, 0.197], ["Ge", 0.875, 0.125, 0.197], ["Ge", 0.625, 0.875, 0.197], ["Ge", 0.875, 0.625, 0.197], ["Ge", 0.0, 0.25, 0.1576], ["Ge", 0.25, 0.0, 0.1576], ["Ge", 0.0, 0.75, 0.1576], ["Ge", 0.25, 0.5, 0.1576], ["Ge", 0.5, 0.25, 0.1576], ["Ge", 0.75, 0.0, 0.1576], ["Ge", 0.5, 0.75, 0.1576], ["Ge", 0.75, 0.5, 0.1576], ["Ge", 0.125, 0.125, 0.1182], ["Ge", 0.375, 0.375, 0.1182], ["Ge", 0.125, 0.625, 0.1182], ["Ge", 0.375, 0.875, 0.1182], ["Ge", 0.625, 0.125, 0.1182], ["Ge", 0.875, 0.375, 0.1182], ["Ge", 0.625, 0.625, 0.1182], ["Ge", 0.875, 0.875, 0.1182], ["Ge", 0.0017, 0.0015, 0.0789], ["Ge", 0.2488, 0.2488, 0.0781], ["Ge", 0.9935, 0.5013, 0.079], ["Ge", 0.251, 0.7474, 0.0811], ["Ge", 0.503, 0.001, 0.0783], ["Ge", 0.7487, 0.2522, 0.0762], ["Ge", 0.4987, 0.4973, 0.0788], ["Ge", 0.7502, 0.7536, 0.0808], ["Ge", 0.1241, 0.382, 0.0411], ["Ge", 0.3756, 0.1229, 0.038], ["Ge", 0.1253, 0.8667, 0.042], ["Ge", 0.3621, 0.6153, 0.042], ["Ge", 0.6235, 0.3855, 0.0355], ["Ge", 0.8733, 0.1181, 0.0378], ["Ge", 0.6346, 0.8781, 0.04], ["Ge", 0.8685, 0.632, 0.0407], ["Ge", 0.0071, 0.247, 0.0037], ["Ge", 0.2897, 0.9497, 0.0056], ["Ge", 0.9946, 0.754, 0.0015], ["Ge", 0.2257, 0.5146, 0.9989], ["Ge", 0.5099, 0.2389, 0.9999], ["Ge", 0.785, 0.9649, 0.997], ["Ge", 0.5003, 0.7427, 0.0104], ["Ge", 0.7167, 0.5518, 0.9986], ["B", 0.7543, 0.1321, 0.5342], ["B", 0.6958, 0.5034, 0.5992], ["N", 0.2557, 0.6912, 0.7759], ["O", 0.4031, 0.5971, 0.8128], ["O", 0.9916, 0.1045, 0.8585], ["O", 0.2677, 0.7492, 0.6409], ["O", 0.931, 0.3078, 0.9652], ["B", 0.205, 0.389, 0.5329], ["B", 0.4657, 0.5145, 0.8317], ["B", 0.1084, 0.8813, 0.8604], ["B", 0.7537, 0.2483, 0.9075], ["N", 0.3845, 0.7192, 0.7159], ["O", 0.0891, 0.7707, 0.8475], ["B", 0.8434, 0.974, 0.7096], ["O", 0.0696, 0.8353, 0.5174], ["B", 0.7159, 0.8947, 0.6593], ["N", 0.7799, 0.5996, 0.8183], ["B", 0.1092, 0.0617, 0.9612], ["B", 0.8467, 0.3854, 0.9528], ["O", 0.4379, 0.6754, 0.9353], ["B", 0.9249, 0.8785, 0.7709], ["O", 0.4374, 0.6356, 0.656], ["B", 0.7202, 0.3337, 0.7152], ["B", 0.3819, 0.9757, 0.5234], ["O", 0.8308, 0.1052, 0.5625], ["O", 0.3804, 0.3932, 0.4091], ["B", 0.4211, 0.361, 0.8811], ["O", 0.7889, 0.0578, 0.459], ["O", 0.7749, 0.2621, 0.4424], ["N", 0.2397, 0.6039, 0.9257], ["O", 0.2108, 0.1763, 0.6907], ["B", 0.1468, 0.212, 0.7847], ["O", 0.6947, 0.9596, 0.8869], ["B", 0.1966, 0.8888, 0.926], ["B", 0.0938, 0.0862, 0.8383], ["B", 0.8927, 0.5662, 0.6695], ["B", 0.5639, 0.9904, 0.6263], ["B", 0.5878, 0.4652, 0.5466], ["B", 0.3417, 0.6575, 0.634], ["B", 0.5676, 0.0446, 0.559], ["O", 0.7742, 0.8918, 0.4219], ["O", 0.6118, 0.0312, 0.594], ["O", 0.5001, 0.4426, 0.7106], ["B", 0.9968, 0.9594, 0.9151], ["B", 0.0175, 0.7388, 0.8185], ["O", 0.8276, 0.0903, 0.701], ["B", 0.3248, 0.7001, 0.9268], ["B", 0.7834, 0.1749, 0.4689], ["B", 0.5423, 0.1698, 0.8972], ["O", 0.402, 0.8551, 0.9899], ["O", 0.8951, 0.7217, 0.5225], ["O", 0.4487, 0.9558, 0.6285], ["B", 0.8294, 0.5085, 0.7313], ["B", 0.6393, 0.5838, 0.4358], ["O", 0.41, 0.4242, 0.8491], ["O", 0.0085, 0.0457, 0.9422], ["N", 0.7451, 0.6392, 0.4254], ["O", 0.9885, 0.7829, 0.578], ["N", 0.2744, 0.9201, 0.5307], ["N", 0.6472, 0.1874, 0.919], ["O", 0.3337, 0.4102, 0.9822], ["O", 0.4185, 0.9959, 0.4871], ["B", 0.2076, 0.8513, 0.6404], ["O", 0.4529, 0.271, 0.9554], ["B", 0.37, 0.9746, 0.4536], ["B", 0.6651, 0.112, 0.9512], ["O", 0.8701, 0.5073, 0.7669], ["B", 0.8949, 0.6692, 0.4901], ["O", 0.639, 0.0971, 0.5329], ["B", 0.8605, 0.5943, 0.4417], ["O", 0.4852, 0.4569, 0.5287], ["O", 0.8902, 0.8578, 0.9846], ["N", 0.6143, 0.2748, 0.7076], ["O", 0.9355, 0.6903, 0.4557], ["O", 0.5366, 0.6022, 0.4167], ["O", 0.2031, 0.5514, 0.8257], ["B", 0.594, 0.7501, 0.8793], ["B", 0.0844, 0.5356, 0.825], ["O", 0.5033, 0.0549, 0.8914], ["N", 0.9989, 0.6178, 0.8099], ["B", 0.3173, 0.7051, 0.7451], ["O", 0.3901, 0.2695, 0.7084], ["B", 0.8905, 0.1902, 0.7068], ["B", 0.3306, 0.1826, 0.6905], ["B", 0.1729, 0.8772, 0.5247], ["O", 0.155, 0.4351, 0.8968], ["B", 0.7316, 0.6891, 0.635], ["O", 0.324, 0.5793, 0.6054], ["N", 0.5999, 0.6518, 0.9777], ["O", 0.9179, 0.4972, 0.4254], ["O", 0.0459, 0.0106, 0.4395], ["O", 0.7794, 0.3544, 0.9233], ["B", 0.9451, 0.2019, 0.8751], ["O", 0.4024, 0.3762, 0.4757], ["N", 0.3783, 0.5859, 0.4853], ["O", 0.6267, 0.6813, 0.9094], ["O", 0.0407, 0.4345, 0.8411], ["N", 0.2207, 0.4663, 0.5577], ["O", 0.0888, 0.8503, 0.6312], ["B", 0.4993, 0.3199, 0.7087], ["O", 0.2892, 0.8153, 0.9237], ["O", 0.1331, 0.6083, 0.4064], ["B", 0.2348, 0.5651, 0.5803], ["O", 0.1488, 0.1256, 0.483], ["N", 0.6516, 0.0765, 0.4081], ["B", 0.8796, 0.575, 0.7983], ["O", 0.2532, 0.9568, 0.6505], ["O", 0.6175, 0.132, 0.986], ["B", 0.5988, 0.514, 0.7126], ["O", 0.0132, 0.2917, 0.8873], ["N", 0.2479, 0.2712, 0.443], ["O", 0.6929, 0.4984, 0.5291], ["O", 0.8269, 0.4933, 0.9686], ["O", 0.3927, 0.1025, 0.6699], ["O", 0.6361, 0.5074, 0.4658], ["O", 0.1251, 0.1502, 0.9853], ["O", 0.4564, 0.0087, 0.5513], ["N", 0.7437, 0.0137, 0.95], ["B", 0.7786, 0.9675, 0.9135], ["O", 0.8347, 0.2928, 0.7162], ["B", 0.9084, 0.5099, 0.6087], ["O", 0.7004, 0.8043, 0.6339], ["O", 0.8272, 0.1935, 0.8831], ["O", 0.8011, 0.8901, 0.6853], ["O", 0.0088, 0.1911, 0.7004], ["O", 0.5241, 0.8486, 0.8847], ["O", 0.1869, 0.3085, 0.508], ["N", 0.1038, 0.9074, 0.9007], ["B", 0.0383, 0.6647, 0.5802], ["B", 0.8924, 0.0038, 0.5658], ["B", 0.3639, 0.0037, 0.6503], ["B", 0.3804, 0.3663, 0.9502], ["B", 0.2541, 0.4849, 0.91], ["O", 0.9573, 0.5068, 0.6435], ["B", 0.1498, 0.0372, 0.457], ["O", 0.6367, 0.9836, 0.6565], ["O", 0.2972, 0.7405, 0.4395], ["N", 0.0737, 0.7115, 0.9613], ["N", 0.1435, 0.2463, 0.7501], ["B", 0.5731, 0.9573, 0.888], ["O", 0.9605, 0.5751, 0.5816], ["O", 0.9527, 0.8279, 0.8021], ["B", 0.6656, 0.6124, 0.8316], ["O", 0.8045, 0.453, 0.6018], ["O", 0.2517, 0.986, 0.4447], ["O", 0.1327, 0.9713, 0.8368], ["O", 0.201, 0.9747, 0.9573], ["O", 0.8889, 0.9243, 0.5377], ["B", 0.7364, 0.0035, 0.4295], ["N", 0.3601, 0.4098, 0.9134], ["B", 0.3372, 0.6593, 0.462], ["O", 0.1543, 0.6593, 0.5778], ["B", 0.2842, 0.6122, 0.8048], ["B", 0.0735, 0.3857, 0.8739], ["O", 0.8283, 0.5601, 0.484], ["O", 0.7923, 0.2028, 0.5054], ["O", 0.577, 0.6302, 0.7046], ["O", 0.9609, 0.9806, 0.5971], ["O", 0.6295, 0.7213, 0.8451], ["B", 0.1957, 0.2339, 0.478], ["N", 0.7121, 0.4627, 0.7207], ["N", 0.1478, 0.1798, 0.8197], ["O", 0.9097, 0.5459, 0.706], ["B", 0.7161, 0.5189, 0.4937], ["B", 0.1196, 0.2066, 0.7138], ["B", 0.0153, 0.8764, 0.6036], ["O", 0.4825, 0.2585, 0.8804], ["O", 0.443, 0.939, 0.4255], ["B", 0.9558, 0.8219, 0.5354], ["B", 0.4258, 0.4772, 0.4961], ["N", 0.8991, 0.9376, 0.7424], ["O", 0.6019, 0.4447, 0.5833], ["O", 0.8883, 0.9275, 0.9038], ["B", 0.4639, 0.6619, 0.6922], ["O", 0.5865, 0.5203, 0.8329], ["B", 0.1521, 0.626, 0.9544], ["B", 0.3461, 0.3533, 0.4434], ["O", 0.6743, 0.6155, 0.611], ["O", 0.8161, 0.6518, 0.6588], ["B", 0.5571, 0.6677, 0.9399]]}, "definitions": "The barrier for holes is the channel's valence edge less the insulator's, and that for electrons is the insulator's conduction edge less the channel's. By our own rule, the glass's valence edge passes over one filled level for every 20 anions, which in oxides usually puts it 0.2 to 0.7 eV under the highest, and with nitrogen can put it further. Its conduction edge passes over up to as many empty levels that are spread over fewer than ten atoms.", "notes_on_the_results": {"why_null": "Most of this design's stacks have no gap, so charge can cross their interfaces and pin the line-up. The mean barriers are left null, as are those of each stack with no gap."}, "run_times": ["r²SCAN and HSE06 on the channel's crystal in our DFT code (8 atoms): 44 s on 16 vCPUs (Intel Xeon).", "melt, quench and vibrations of the glass with PET-MAD, 6 runs (137 atoms): 1,628 to 3,449 s each on 4 vCPUs (AMD EPYC, Intel Xeon).", "r²SCAN relaxation of the glass in our DFT code, 6 runs (137 atoms): 357 to 791 s each on 16 vCPUs (AMD EPYC, Intel Xeon).", "levels of the glass in our DFT code, once with HSE06 and twice with dielectric-dependent PBE0, 6 runs (137 atoms): 206 to 301 s each on 16 vCPUs (AMD EPYC).", "melt and quench of the insulator on the channel with PET-MAD, 10 runs (268 atoms): 1,277 to 1,952 s each on 16 vCPUs (AMD EPYC).", "r²SCAN relaxation of the stack in our DFT code, 10 runs (268 atoms): 380 to 915 s each on 16 vCPUs (AMD EPYC, Intel Xeon)."]}